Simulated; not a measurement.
{"formula": "SiC6N4H8F6", "space_group": "Cmmm", "property": "orbital make-up of the electronic states", "method": {"name": "r²SCAN+rVV10, with Löwdin's projections of the states", "program": "our DFT code", "known_error": "In our tests on 61 crystals, our DFT code and VASP agreed within 0.05 eV on a centre and 1 point on a share nine times in ten, but another choice of orbitals often changes a share by 10 to 60% of itself, and typically moves a centre by 0.1 eV, or by 0.3 for an early metal's d and 0.7 for a metal's p."}, "notes": ["Our DFT code projects the states on free atoms' orbitals, made orthogonal by Löwdin's method, and our own script averages over energy, so counts and shares are approximate.", "A shell's centre is the mean energy of the middle 80% of its filled states, over all its element's atoms, and its marks are the means around their 10% and 90% points. Its count includes its share of the bonds, so a formally empty shell has one too.", "Energies are from the valence-band top, and states are counted down to −12 eV. A shell may have gaps between its marks, so its centre is a mean and needn't be a level. Weight in a distant band can pull a mark far out, and the centre too.", "The shares of the highest filled and the lowest empty state are means over any states that are degenerate with them. Those within 0.3 eV can differ, since a flatter band nearby can outweigh that state.", "The rest of the states lies in shells that aren't named, such as most elements' outer s, or in no orbital, as between the atoms.", "The remaining notes are on the crystal's structure and ground state.", "In a crystal of molecules, the gap in r²SCAN+rVV10 was typically 35 to 45% narrower than by G₀W₀ in our tests."], "caution": "Some of these results are doubtful; see the notes after them.", "structure": {"cell": {"a": 6.262, "b": 10.718, "c": 6.721}, "sites": [["Si", "2a", 0, 0, 0], ["C", "4j", 0, 0.4326, 0.5], ["C", "8n", 0, 0.3538, 0.3343], ["N", "8n", 0, 0.2366, 0.4003], ["H", "8n", 0, 0.1537, 0.3231], ["H", "8n", 0, 0.3746, 0.1775], ["F", "4g", 0.2673, 0, 0], ["F", "4i", 0, 0.1571, 0], ["F", "4k", 0, 0, 0.2586]], "relaxed_in": "r²SCAN+rVV10", "starting_structure": "a measured one from the Crystallography Open Database"}, "values": {"filled_shells": {"Si 3p": {"electrons_per_atom": 0.6, "centre_eV": -5.94, "lower_mark_eV": -6.5, "upper_mark_eV": -4.8}, "C 2p": {"electrons_per_atom": 2.8, "centre_eV": -5.37, "lower_mark_eV": -10.4, "upper_mark_eV": -1.2}, "N 2p": {"electrons_per_atom": 3.4, "centre_eV": -6.93, "lower_mark_eV": -11.0, "upper_mark_eV": -1.8}, "H 1s": {"electrons_per_atom": 0.6, "centre_eV": -7.89, "lower_mark_eV": -10.9, "upper_mark_eV": -5.1}, "F 2p": {"electrons_per_atom": 5.7, "centre_eV": -3.86, "lower_mark_eV": -6.5, "upper_mark_eV": -2.3}}, "shares_within_0.3_eV_of_the_valence_band_top_percent": {"C 2p": 76, "N 2p": 23, "the rest": 1}, "shares_within_0.3_eV_of_the_conduction_band_bottom_percent": {"C 2p": 49, "N 2p": 46, "F 2p": 1, "the rest": 5}, "shares_of_the_highest_filled_state_percent": {"C 2p": 76, "N 2p": 23, "the rest": 1}, "shares_of_the_lowest_empty_state_percent": {"N 2p": 47, "C 2p": 46, "F 2p": 1, "Si 3p": 1, "the rest": 5}}, "ground_state": {"method": "r²SCAN+rVV10", "program": "our DFT code", "energy_above_hull_meV_per_atom": 196, "magnetic_order": "none"}, "notes_on_the_results": {"notes": ["What a shell has below the lowest energy that is counted, as in the 2s bands of N, O and F, is left out, so its count can be short. That limit may run through a band here, so the marks and centres of C 2p, N 2p and H 1s may depend on it."]}, "run_times": {"this_property": ["Our DFT code, r²SCAN+rVV10 single point with density of states (25 atoms, 100 k-points, 900-point k-mesh for the density of states): 18 s on 16 vCPUs (AMD EPYC)."]}}